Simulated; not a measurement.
{"property": "core-level binding energies and their shifts (XPS)", "surface": "β-Si₃N₄(0001) with 6.0 NH₂ and 6.0 NH per nm²", "species": "Hf(OMe)4 (tetramethoxohafnium), adsorbed whole. Its Hf is bonded to 1 N of the surface. It accepts 1 hydrogen bond.", "structure_from": "r²SCAN+rVV10 in our DFT code relaxed it, after a search with a learned potential. It's the lowest structure found in which the adsorbate stays whole, and its reactions, which may lead lower, weren't searched for. In that functional it lies at -1.24 eV from the clean slab and the free adsorbate.", "series": ["Core levels after adsorption of compounds of Hf on β-Si₃N₄(0001) with 6.0 NH₂ and 6.0 NH per nm², changing the ligands", "Core levels after adsorption of Hf(OMe)4 on the metals, nitrides and oxides that meet in selective deposition, changing the surface"], "slab": "The slab was cut from the bulk crystal, with five atomic planes. Its lowest layers are held at the bulk's places, and their cut bonds are capped with H. Its top was annealed with the learned potential PET-MAD-S 1.6, and r²SCAN+rVV10 then chose among several forms. Here its cell has 45 Si, 69 N, 57 H, Hf, 4 C and 4 O in all, on 1.50 nm², which makes 0.67 of the added species per nm². The crystal's own narrow channels run straight through the slab, to its held back.", "definition": "A binding energy is the energy that takes one electron out of that atom's core shell, with the other electrons relaxed and the nuclei held, as in the main line of an X-ray photoelectron spectrum (XPS). It counts from the clean face's vacuum level, with the substrate's own lines held where they are on the clean face, as spectra are aligned in practice. A measured spectrum counts from the sample's Fermi level, and so lies several eV lower, so it's the distances between the lines here, the substrate's included, that compare with one. A shift is this line less the other, so that a positive one is a higher binding energy. Its initial-state part is the change in the depth of the shell's Kohn–Sham level without a hole, and its final-state part is the rest, which is negative where the hole is better screened. Satellites, multiplets and vibrations are left out.", "method": "Plane-wave PAW DFT in VASP 6.6.1, in r²SCAN, HSE06 and PBEsol, all on that one structure, with a cutoff of 450 eV, real-space projectors, Gaussian smearing of 0.05 eV, the Γ point, and the Coulomb kernel cut off across the vacuum. The PAW files are Si_GW, N_GW, H, Hf_sv_GW, C and O. Each energy is the difference of two self-consistent total energies, with and without the hole (ΔSCF). The hole is spherical and has no spin, and the rest of the core is frozen. The runs have no spin. The electron leaves the slab. Our own classical correction turns the thin slab, with a hole in every cell, into a thick solid with one hole. It treats the hole as a charge in a layered dielectric (after Komsa and Pasquarello, Phys. Rev. Lett. 110, 095505, 2013), whose permittivity is the slab's own answer to a field in r²SCAN. With a hole the bands' fillings are held, with few or no empty bands, so VASP's warnings of too few bands and of their order are expected. The energy is minimised until a step gains under 3 meV, or for at most 16 steps (twice, if those still gain over 30), in PBEsol from the ground state's orbitals, and then in each other functional from the last one's. That aims at the state which grows out of the ground state, though where the hole pulls an empty level down, electrons can drift into it. Charges are Bader's, from critic2, and count the hole's own. They're only a rough guide to a shift, since a hole makes its atom's basin swell, and the border between two atoms of one element moves easily. So a species' gain of Bader electrons overstates what the hole draws from the slab, most of all where its atom is bonded to the surface. A bond here is a distance within about 0.4 Å of the sum of two covalent radii.", "scale": "The calculation gives only differences, so each functional is made to match one measured line of each element, which no shift depends on: Hf 4f7/2 at 14.2 eV from the Fermi level in hafnium (as given by the X-Ray Data Booklet), with HSE06 made to match r²SCAN on HfCl4 gas instead; O 1s at 539.9 eV in H2O gas (as given by Ozaki et al., 2016); C 1s at 290.84 eV in CH4 gas (as given by Wang and Chong, 2025); N 1s at 405.52 eV in NH3 gas (as given by Jana and Herbert, 2023); Si 2p3/2 at 107.1 eV in SiH4 gas (our estimate from the 107.3 eV that Ozaki et al., 2016 give for Si 2p, which we take for the doublet's centre). ", "known_errors": "Our lab check was on OH, water and small molecules on oxides, half of them on TiO₂. r²SCAN missed 14 measured shifts between two lines of one element in one sample by 0.30 eV on average, or 11% of their mean size (HSE06 by 0.31 eV and PBEsol by 0.29 eV), and by 1.1 at most, and had the right sign in 14 of the 14 of 0.2 eV or more. It missed 4 distances between lines of unlike elements by 0.34 eV on average, or 0.16% (HSE06 by 0.26 eV and PBEsol by 0.53 eV), and by 0.5 at most. That met our own marks. It had no case like this one, with such a species on this sort of substrate, so these values' errors may be larger. A transition metal's own line in a compound is less sure: r²SCAN missed 6 measured shifts of Ti, Cr, Fe and Co between gases by 0.45 eV on average, or 18% (HSE06 by 0.30 eV). The scale of Hf is set in a metallic crystal, and carries over to other materials less well. On such scales r²SCAN's binding energies of gases were off from measurements by -0.1 to +0.1 eV for Sn, -1.2 to -0.3 eV for Ti, -1.1 to -0.3 eV for Cr, +0.3 to +0.4 eV for Fe and +0.2 to +0.9 eV for Co (at most 0.3%), and no other element was tested. A distance between such a line and another element's has that error too, and shifts between like compounds should be surer. On the molecules by which we chose the PAW files, r²SCAN's shifts differed on average from those of all-electron PySCF, whose whole core relaxes, by 0.04 eV for Hf (2%; 3 molecules; 0.25 eV in the final-state part alone), 0.03 eV for O (2%; 8 molecules; 0.05 eV in the final-state part alone), 0.05 eV for C (1%; 10 molecules; 0.03 eV in the final-state part alone), 0.04 eV for N (1%; 8 molecules; 0.02 eV in the final-state part alone) and 0.18 eV for Si (7%; 6 molecules; 0.11 eV in the final-state part alone). In tests on a few insulators and semiconductors, a line moved by 0.03 eV on average and 0.16 at most with the holes twice as far apart, at the same coverage (21 holes, in PBEsol); by 0.03 eV on average and 0.10 at most with a thicker slab (9 holes, in PBEsol); by 0.01 eV on average and 0.08 at most with a finer k-mesh (15 holes, in PBEsol); by 0.03 eV on average and 0.13 at most with a cutoff of 600 eV and exact projectors (9 holes, in r²SCAN). Between our thin slabs of one compound, the distance of the substrate's own lines from each other varies by up to about 0.4 eV (0.7 in SrTiO₃). No shift of a surface species from a free molecule was checked against measurements, and such a one also has the error of the face's vacuum level. The lines are for this coverage, and include the field of the species in the other cells. In three PBEsol tests outside metals, a quarter of the coverage moved a line by 0.14 to 0.37 eV, or 14 to 27% of the species' change to the vacuum level. A line also depends on its structure: bonds 0.02 Å shorter moved one molecule's Hf 4f by 0.22 eV.", "substrate": {"about": "Its own lines are of a hole on one atom near the clean slab's middle, which is only 4 Å under its outermost atoms, moved by their initial-state shifts to the mean of that element's atoms there.", "binding_energy_eV": {"Si 2p3/2": {"r²SCAN": 104.67, "HSE06": 104.68, "PBEsol": 104.55}, "N 1s": {"r²SCAN": 400.42, "HSE06": 400.44, "PBEsol": 400.55}}, "standard_deviation_of_those_atoms'_levels_in_r²SCAN_eV": {"Si": 0.05, "N": 0.1}, "electronic_permittivity_in_the_slab's_middle_in_r²SCAN": 4.1, "change_of_the_vacuum_level_from_the_clean_face's_in_r²SCAN_eV": 0.22}, "lines": [{"line": "Hf 4f7/2", "atom": "Hf1", "which_is": "Hf in Hf(OMe)4, bonded to 4 O, and to N of the surface", "atoms_like_it_with_itself": 1, "bond_lengths_ang": {"O": [1.93, 1.95, 1.99, 2.0], "surface N": [2.34]}, "height_over_the_clean_face's_outermost_heavy_atom_ang": 2.3, "binding_energy_eV": {"r²SCAN": 20.19, "HSE06": 20.18, "PBEsol": 19.85}, "shifts": [{"from": "free Hf(OMe)4's Hf bonded to 4 O", "eV": {"r²SCAN": -1.34, "HSE06": -1.37, "PBEsol": -1.35}, "initial-state_part_in_r²SCAN_eV": -0.41, "final-state_part_in_r²SCAN_eV": -0.93}], "in_r²SCAN": {"bader_charge_without_and_with_the_hole_e": [2.58, 2.72], "species'_gain_of_bader_electrons_with_the_hole": 0.15, "correction_for_the_hole's_images_already_included_eV": 2.54}}, {"line": "O 1s", "atom": "O2", "which_is": "O in Hf(OMe)4, bonded to C and Hf", "atoms_like_it_with_itself": 4, "bond_lengths_ang": {"C": [1.41], "Hf": [2.0]}, "hydrogen_bonds": ["accepted from N, 2.00 Å from the H"], "height_over_the_clean_face's_outermost_heavy_atom_ang": 1.7, "binding_energy_eV": {"r²SCAN": 535.24, "HSE06": 535.2, "PBEsol": 535.36}, "shifts": [{"from": "free Hf(OMe)4's O bonded to C and Hf", "eV": {"r²SCAN": -1.65, "HSE06": -1.67, "PBEsol": -1.65}, "initial-state_part_in_r²SCAN_eV": -0.63, "final-state_part_in_r²SCAN_eV": -1.02}], "in_r²SCAN": {"bader_charge_without_and_with_the_hole_e": [-1.24, -0.71], "species'_gain_of_bader_electrons_with_the_hole": 0.09, "range_of_the_like_atoms'_initial-state_shifts_from_this_one_eV": [-0.13, 0.2], "correction_for_the_hole's_images_already_included_eV": 2.45}}, {"line": "C 1s", "atom": "C3", "which_is": "C in Hf(OMe)4, bonded to 3 H and O", "atoms_like_it_with_itself": 4, "bond_lengths_ang": {"H": [1.1, 1.1, 1.1], "O": [1.41]}, "height_over_the_clean_face's_outermost_heavy_atom_ang": 2.4, "binding_energy_eV": {"r²SCAN": 290.42, "HSE06": 290.43, "PBEsol": 290.35}, "shifts": [{"from": "free Hf(OMe)4's C bonded to 3 H and O", "eV": {"r²SCAN": -1.55, "HSE06": -1.58, "PBEsol": -1.58}, "initial-state_part_in_r²SCAN_eV": -0.51, "final-state_part_in_r²SCAN_eV": -1.04}], "in_r²SCAN": {"bader_charge_without_and_with_the_hole_e": [0.54, -0.53], "species'_gain_of_bader_electrons_with_the_hole": 0.08, "range_of_the_like_atoms'_initial-state_shifts_from_this_one_eV": [0.0, 0.17], "correction_for_the_hole's_images_already_included_eV": 2.49}}, {"line": "N 1s", "atom": "N4", "which_is": "surface N bonded to 2 H and Si, and to Hf of the species", "atoms_like_it_with_itself": 1, "bond_lengths_ang": {"H": [1.02, 1.03], "Si": [1.77], "species Hf": [2.34]}, "hydrogen_bonds": ["donated to N, 2.03 Å from the H"], "height_over_the_clean_face's_outermost_heavy_atom_ang": 0.0, "binding_energy_eV": {"r²SCAN": 402.46, "HSE06": 402.52, "PBEsol": 402.43}, "shifts": [{"from": "the substrate's own line", "eV": {"r²SCAN": 2.04, "HSE06": 2.08, "PBEsol": 1.88}, "initial-state_part_in_r²SCAN_eV": 1.32, "final-state_part_in_r²SCAN_eV": 0.72}], "in_r²SCAN": {"bader_charge_without_and_with_the_hole_e": [-1.66, -1.47], "correction_for_the_hole's_images_already_included_eV": 2.23}}], "agreement_of_the_functionals": {"shifts_whose_sign_they_agree_on": 4, "shifts_whose_sign_they_disagree_on": 0, "their_mean_span": "0.07 eV, or 4% of the shifts' mean size"}, "clean_face's_top_atoms'_binding_energies_in_r²SCAN_eV": ["N bonded to 2 H and Si, 0.0 Å deep: 402.16", "N bonded to H and 2 Si, 1.5 Å deep: 400.95", "N bonded to 3 Si, 1.2 Å deep: 400.59", "N bonded to 3 Si, 2.9 Å deep: 400.64"], "structure": {"about": "In Å, with z along the outward normal. The atoms with lines are numbered, and the rest of the species and the slab's nearest atoms follow.", "cell_ang": [[13.158, 0.0, 0.0], [-6.579, 11.395, 0.0], [0.0, 0.0, 25.0]], "atoms": ["Hf1 0.00 0.00 0.00", "O2 0.03 -1.90 -0.61", "C3 0.14 -3.12 0.09", "N4 0.23 0.53 -2.27", "H -0.67 -3.24 0.81", "H 0.11 -3.96 -0.61", "H 1.09 -3.19 0.64", "C -2.33 1.98 0.65", "O -1.59 1.19 -0.23", "H -1.94 3.01 0.68", "H -3.38 2.04 0.32", "H -2.32 1.58 1.67", "C 2.72 1.20 1.12", "O 1.75 0.86 0.17", "H 3.65 0.65 0.93", "H 2.39 0.96 2.14", "H 2.94 2.27 1.07", "C -0.59 -0.71 3.18", "O -0.29 -0.38 1.87", "H -0.17 0.02 3.88", "H -1.68 -0.75 3.34", "H -0.19 -1.70 3.44", "H -0.19 1.46 -2.23", "H 1.23 0.73 -2.43", "Si -0.36 -0.30 -3.71", "H -1.61 -2.49 -1.58", "H -3.51 0.59 -1.42", "H 1.84 -2.33 -2.00", "H 0.07 -2.45 -2.99", "H 4.26 1.39 -1.42", "N 0.36 -1.84 -3.76", "H 1.88 2.64 -3.11", "N -2.05 -0.51 -3.53", "H 2.98 -3.40 -1.44", "H -4.75 1.51 -2.09", "N 2.19 1.92 -3.77", "H -2.78 3.90 -1.92", "N 0.16 0.50 -5.15", "H -1.73 2.60 -2.91", "H -2.41 -3.89 -2.10", "N -4.07 0.78 -2.25", "N -2.30 -2.89 -2.20", "N 2.50 -3.05 -2.25", "H -2.03 5.29 -1.46", "H 1.84 -5.02 -3.08", "H 4.08 -0.08 -2.14"]}, "run_times": ["the ground state of a slab in VASP, in PBEsol and then r²SCAN and then HSE06, with its answer to a field (180 atoms): 2,609 s on 16 vCPUs (AMD EPYC).", "a core hole of a slab in VASP, in PBEsol and then r²SCAN and then HSE06, 4 runs (180 atoms): 1,024 to 1,705 s each on 16 vCPUs (AMD EPYC)."]}